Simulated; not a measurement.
{"material": "RuAl(110) on LaOCl(001) (matlockite structure)", "family": "metal films on oxides and halides", "design": {"metal": "RuAl(110)", "substrate": "LaOCl(001)"}, "interface": "RuAl(110) on LaOCl(001) (matlockite structure)", "metal_structure": "caesium chloride", "model": "A clean film on a clean face, at 0 K. It is strained to a common cell with at least six of its atoms to a layer, and never to a smaller one or a multiple of that, even where the two lattices match, so it usually meets the face at many different sites. The work of adhesion is the work to part them, or twice the metal's surface energy if that is less. The contact angle follows from it by the Young–Dupré equation.", "method": "r²SCAN+rVV10 with PAW at 450 eV, in the DFT code. The learned potential PET-MAD searched for the face's reconstruction and the film's placing, and DFT relaxed the lowest that it found, with the ceramic's lower half held and the film's outer layers rigid. There is no dipole correction. Each material's crystal and surface energy, and an insulator's band edges, were calculated once beforehand, and aren't among this design's timed runs.", "check_against_measurements": {"summary": "The work of adhesion was compared with published wetting, mostly read at second hand (Harding 1970, Ogino 1973, Li 1992, Gladkikh 2015, and others). Nearly all is of liquid drops, whose works were divided by 0.78, the median ratio of the liquids' measured tensions to the calculated surface energies. On 46 pairs, changes were 0.73 J/m² off, against 0.84 for predicting none, but changes of substrate alone were no better than predicting none, and Fe, Co and Ni on silica came out about 1 J/m² too low. So the least change is supported only for a change of metal. A single contact angle, fitted to all pairs, does better, at 0.60. Pairs that reacted in the laboratory were left out, though some are allowed here, such as Ti on MgO. The angle was not scored, and the height and the barrier are unchecked. Three pairs that were found later, on Y₂O₃ and BaTiO₃, were missed by 0.4 to 0.6 J/m², and leave those figures nearly as they are. Only 16 of the listed crystals were compared, so the rest are unchecked, as are films of Sb, Bi and compounds.", "properties": {"work of adhesion": {"bar": "missed, with an error in a change of 0.73 J/m² where at most 0.45 was allowed, and 73% of signs right where 80% were needed", "least_change_taken_as_resolved": "0.8 J/m²"}}, "failed": {"a work of adhesion's change between two substrates": "an error in a change of 0.68 J/m², against a bar of 0.45 and 0.60 for predicting no change"}}, "warnings": ["The film is perfectly ordered, and none of its elements is let gather at a face. Its contact angle is only formal."], "work_of_adhesion_J_per_m2": 0.56, "work_to_part_J_per_m2": 0.56, "work_to_part_before_sides_relax_J_per_m2": 0.68, "work_to_part_by_PET_MAD_J_per_m2": 0.33, "given_back_as_sides_relax_J_per_m2": {"film": 0.06, "ceramic": 0.05}, "contact_angle_degrees": 142, "metal_surface_energy_J_per_m2": 2.7, "ceramic_surface_energy_mean_of_both_faces_J_per_m2": 0.38, "first_layer_above_highest_ceramic_atom_angstrom": 2.51, "first_layer_to_nearest_ceramic_atom": {"Al–Cl": {"least_angstrom": 3.09, "mean_angstrom": 3.1, "film_atoms": 4, "film_atoms_near_the_least": 4, "near_means_within_angstrom": 0.35}, "Al–La": {"least_angstrom": 4.21, "mean_angstrom": 4.22, "film_atoms": 4, "film_atoms_near_the_least": 4, "near_means_within_angstrom": 0.35}, "Al–O": {"least_angstrom": 5.13, "mean_angstrom": 5.14, "film_atoms": 4, "film_atoms_near_the_least": 4, "near_means_within_angstrom": 0.35}, "Ru–Cl": {"least_angstrom": 2.48, "mean_angstrom": 2.98, "film_atoms": 4, "film_atoms_near_the_least": 3, "near_means_within_angstrom": 0.35}, "Ru–La": {"least_angstrom": 3.89, "mean_angstrom": 4.15, "film_atoms": 4, "film_atoms_near_the_least": 3, "near_means_within_angstrom": 0.35}, "Ru–O": {"least_angstrom": 5.22, "mean_angstrom": 5.31, "film_atoms": 4, "film_atoms_near_the_least": 4, "near_means_within_angstrom": 0.35}}, "in_the_top_angstrom_of_a_cell_of_the_bare_face": "1 Cl", "area_angstrom2": 50.5, "film_principal_strains": [0.0333, -0.0258], "angle_as_laid_between_film_shortest_in_plane_bond_and_face_shortest_repeat_degrees": 11.3, "k_mesh": [5, 3, 1], "electron_barrier_with_HSE06_edges_eV": 1.79, "ceramic_HSE06_gap_on_its_mesh_eV": 5.64, "barrier_range_over_the_middle_atoms_eV": 0.13, "barrier_definition": "The bulk's HSE06 conduction edge, lined up on the electrostatic potential at the slab's middle atoms, less the slab's r²SCAN+rVV10 Fermi level. The range is the span of those atoms' line-ups. That span is between single sites of a thin, relaxed slab, and isn't the mean's error. In 173 test designs the innermost atoms alone moved the mean by at most about 0.25 eV.", "bulk_HSE06_and_r2SCAN_edges_seconds_on_16_CPUs": 13, "crystals": ["LaOCl is indexed in P4/nmm, with a = 4.102 Å, c = 6.897 Å, as DFT relaxed it. It started from the Crystallography Open Database's entry 2101549, which PET-MAD relaxed first.", "RuAl is indexed in Pm-3m, with a = 2.977 Å, as DFT relaxed it. It started from the Crystallography Open Database's entry 1527371, which PET-MAD relaxed first."], "structure_relaxed_by_PET_MAD": {"cell_angstrom": [[4.102, 4.102, 0.0], [-8.203, 4.102, 0.0], [0.0, 0.0, 31.877]], "elements": ["Cl", "Cl", "Cl", "La", "La", "La", "O", "O", "O", "O", "O", "O", "La", "La", "La", "Cl", "Cl", "Cl", "Cl", "Cl", "Cl", "La", "La", "La", "O", "O", "O", "O", "O", "O", "La", "La", "La", "Cl", "Cl", "Cl", "Al", "Al", "Al", "Al", "Ru", "Ru", "Ru", "Ru", "Al", "Al", "Al", "Al", "Ru", "Ru", "Ru", "Ru", "Al", "Al", "Al", "Al", "Ru", "Ru", "Ru", "Ru", "Al", "Al", "Al", "Al", "Ru", "Ru", "Ru", "Ru"], "positions_angstrom": [[-2.052, 4.1, 5.5], [-6.153, 4.1, 5.5], [2.05, 4.1, 5.5], [-4.103, 6.151, 6.896], [-0.002, 2.05, 6.896], [-0.002, 6.151, 6.896], [-4.103, 4.1, 8.108], [4.1, 4.1, 8.108], [-0.002, 4.1, 8.108], [-2.052, 6.151, 8.108], [2.049, 2.05, 8.108], [-2.052, 2.05, 8.108], [-2.052, 4.1, 9.319], [-6.154, 4.1, 9.319], [2.049, 4.1, 9.319], [-4.102, 6.152, 10.651], [-0.0, 2.051, 10.651], [-4.102, 2.051, 10.651], [-2.043, 4.083, 12.507], [-6.173, 4.112, 12.507], [2.045, 4.098, 12.515], [-4.112, 6.145, 13.828], [-0.01, 2.044, 13.861], [-0.008, 6.143, 13.829], [-4.108, 4.093, 15.032], [4.084, 4.085, 15.09], [0.005, 4.104, 15.093], [-2.059, 6.144, 15.031], [2.053, 2.054, 15.091], [-2.067, 2.031, 15.089], [-2.062, 4.097, 16.265], [-6.159, 4.092, 16.265], [2.042, 4.095, 16.304], [-3.931, 5.958, 17.632], [-0.01, 2.045, 17.537], [-0.2, 6.325, 17.636], [1.53, 6.679, 20.134], [-1.59, 9.706, 20.135], [3.533, 8.684, 20.134], [-3.597, 7.702, 20.132], [2.019, 4.092, 20.118], [-1.055, 7.168, 19.981], [4.073, 6.143, 19.984], [0.996, 9.219, 19.98], [3.056, 5.13, 22.161], [-0.034, 8.192, 22.11], [5.079, 7.153, 22.161], [-2.084, 6.142, 22.109], [0.485, 5.623, 22.18], [-2.59, 8.697, 22.198], [2.521, 7.688, 22.199], [-0.552, 10.76, 22.181], [1.504, 6.652, 24.272], [-1.572, 9.728, 24.272], [3.555, 8.702, 24.272], [-3.623, 7.677, 24.272], [2.017, 4.088, 24.272], [-1.06, 7.164, 24.272], [4.067, 6.139, 24.272], [0.991, 9.215, 24.272], [3.042, 5.114, 26.377], [-0.034, 8.19, 26.377], [5.093, 7.164, 26.377], [-2.085, 6.139, 26.377], [0.478, 5.626, 26.377], [-2.598, 8.702, 26.377], [2.529, 7.677, 26.377], [-0.547, 10.753, 26.377]]}, "structure_relaxed_by_DFT": {"cell_angstrom": [[4.102, 4.102, 0.0], [-8.203, 4.102, 0.0], [0.0, 0.0, 31.877]], "elements": ["Cl", "Cl", "Cl", "La", "La", "La", "O", "O", "O", "O", "O", "O", "La", "La", "La", "Cl", "Cl", "Cl", "Cl", "Cl", "Cl", "La", "La", "La", "O", "O", "O", "O", "O", "O", "La", "La", "La", "Cl", "Cl", "Cl", "Al", "Al", "Al", "Al", "Ru", "Ru", "Ru", "Ru", "Al", "Al", "Al", "Al", "Ru", "Ru", "Ru", "Ru", "Al", "Al", "Al", "Al", "Ru", "Ru", "Ru", "Ru", "Al", "Al", "Al", "Al", "Ru", "Ru", "Ru", "Ru"], "positions_angstrom": [[-2.052, 4.1, 5.5], [-6.153, 4.1, 5.5], [2.05, 4.1, 5.5], [-4.103, 6.151, 6.896], [-0.002, 2.05, 6.896], [-0.002, 6.151, 6.896], [-4.103, 4.1, 8.108], [4.1, 4.1, 8.108], [-0.002, 4.1, 8.108], [-2.052, 6.151, 8.108], [2.049, 2.05, 8.108], [-2.052, 2.05, 8.108], [-2.052, 4.1, 9.319], [-6.154, 4.1, 9.319], [2.049, 4.1, 9.319], [-4.102, 6.152, 10.651], [0.0, 2.051, 10.651], [-4.102, 2.051, 10.651], [-2.041, 4.085, 12.469], [-6.17, 4.112, 12.469], [2.047, 4.099, 12.476], [-4.112, 6.151, 13.783], [-0.007, 2.047, 13.819], [-0.004, 6.145, 13.783], [-4.109, 4.097, 14.975], [4.085, 4.087, 15.034], [0.001, 4.107, 15.033], [-2.058, 6.148, 14.975], [2.053, 2.055, 15.034], [-2.068, 2.038, 15.034], [-2.069, 4.107, 16.218], [-6.149, 4.086, 16.218], [2.043, 4.097, 16.254], [-3.969, 6.003, 17.55], [-0.01, 2.046, 17.435], [-0.154, 6.287, 17.552], [1.529, 6.675, 20.117], [-1.584, 9.71, 20.118], [3.541, 8.686, 20.119], [-3.6, 7.702, 20.117], [2.022, 4.091, 20.144], [-1.068, 7.182, 19.994], [4.074, 6.144, 19.911], [1.013, 9.207, 19.992], [3.073, 5.144, 22.156], [-0.029, 8.194, 22.121], [5.071, 7.141, 22.156], [-2.08, 6.142, 22.122], [0.493, 5.621, 22.159], [-2.58, 8.693, 22.174], [2.522, 7.693, 22.175], [-0.551, 10.766, 22.16], [1.509, 6.655, 24.249], [-1.567, 9.731, 24.249], [3.56, 8.706, 24.249], [-3.618, 7.68, 24.249], [2.021, 4.091, 24.25], [-1.055, 7.168, 24.25], [4.072, 6.142, 24.25], [0.996, 9.218, 24.25], [3.047, 5.117, 26.354], [-0.029, 8.193, 26.354], [5.098, 7.168, 26.354], [-2.08, 6.142, 26.354], [0.483, 5.63, 26.355], [-2.593, 8.706, 26.355], [2.534, 7.68, 26.355], [-0.542, 10.756, 26.355]]}, "run_times": ["search of a film's placings with PET-MAD (68 atoms): 46 s on 16 vCPUs (AMD EPYC).", "r²SCAN+rVV10 relaxation of a slab, 5 runs (32 to 68 atoms): 36 to 193 s each on 16 vCPUs (AMD EPYC, Intel Xeon).", "r²SCAN+rVV10 levels of a slab (68 atoms): 88 s on 16 vCPUs (Intel Xeon)."]}